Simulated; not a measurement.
{"title": "F₂ breaking the Si–N back bond of (*N)₂SiF₂, on β-Si₃N₄(0001) with 6.0 NH₂ and 6.0 NH per nm² (after 1 HF)", "sort": "cleavage of a back bond", "process": "chemical etching, by neutral molecules or atoms in a vacuum, with no ions, light or solvent", "equation": "(*N)₂SiF₂ + F₂(g) → (*N)SiF₃ + *NF", "notation": "A star marks an atom that is bound to the rest of the solid, a dot a dangling bond, and (g) one molecule or atom in the gas.", "surface": "β-Si₃N₄(0001) with 6.0 NH₂ and 6.0 NH per nm². On the reacting Si atom, F took the place of NH₂. The surface had already been through (*N)₂(*NH)SiF + HF(g) → (*N)₂SiF₂···*NH₂. Each earlier step gave the lowest such product that a search found, whatever its barrier. The reacting atom also has a dative bond to *NH₂, which the step's equation leaves out.", "molecules": ["F₂, fluorine"], "series": [{"series": "A molecule breaks one of a surface atom's bonds (the proton's relay: none; the surface: β-Si₃N₄(0001) with 6.0 NH₂ and 6.0 NH per nm²; the site: 1; the bond: to *N (a back bond); the atom's end groups: F₂; the atom's bonds to the solid: 2; the earlier steps: 1 × HF)", "what_changes": "the etchant", "here": "F₂"}, {"series": "A molecule breaks one of a surface atom's bonds (the etchant: F₂; the proton's relay: none; the atom's end groups: F₂; the atom's bonds to the solid: 2; the earlier steps: 1 × HF; the kind of bond: one to the solid)", "what_changes": "the surface and its site, and where an atom has unlike bonds the one that breaks", "here": "β-Si₃N₄(0001) with 6.0 NH₂ and 6.0 NH per nm²; site 1; (*N)₂SiF₂; bond to *N (a back bond)"}, {"series": "A molecule breaks one of a surface atom's bonds (the etchant: F₂; the proton's relay: none; the surface: β-Si₃N₄(0001) with 6.0 NH₂ and 6.0 NH per nm²; the site: 1; the atom's end groups at first: F; the kind of bond: one to the solid; the earlier steps' gas: HF)", "what_changes": "the number of earlier steps on that atom", "here": "1, (*N)₂SiF₂, bond to *N (a back bond)"}, {"series": "A molecule breaks one of a surface atom's bonds (the etchant: X₂; the proton's relay: none; the surface: β-Si₃N₄(0001) with 6.0 NH₂ and 6.0 NH per nm²; the site: 1; the bond: to *N (a back bond); the atom's end groups: X₂; the atom's bonds to the solid: 2; the earlier steps: 1 × HX)", "what_changes": "the halogen X", "here": "F"}], "method": {"slab": "The slab was cut from the bulk crystal, with five atomic planes. Its lowest layers are held at the bulk's places, and their cut bonds are capped with H. Its top was annealed with the learned potential PET-MAD-S 1.6, and r²SCAN+rVV10 then chose among several forms. For this record DFT relaxed all but the 60 held atoms of the slab's 159 (Si₄₅N₆₈H₄₄F₂), in a periodic cell of 13.16 by 13.16 Å at 120° (1.50 nm²) that is 22.5 Å high.", "dft": "Plane-wave PAW DFT, with a cutoff of 570 eV (around which the plane waves fade out), the Γ point alone, Gaussian smearing of 0.01 eV and a dipole correction. Each gas is one molecule in a box, at the same cutoff. Structures were converged on r²SCAN+rVV10's own forces, to 0.03 eV/Å unless a doubt says otherwise, by our optimiser, in which a learned potential only chooses the next point. Each energy is then a single point with a search for lower electronic states, magnetic ones included. The values in HSE06-D3(BJ), rev-vdW-DF2, RPBE and ωB97M-V are such single points on r²SCAN+rVV10's structures, and not those methods' own minima or saddles. RPBE has no dispersion term, so can put a state that dispersion binds, as it does a large adsorbed molecule, far too high.", "search": "Paths were searched with the potential PET-MAD (PET-MAD-S 1.6, learned from r²SCAN without spin), with D3(BJ) added. From 2 choices of reacting atoms it relaxed 128 poses with the bonds half made, tried to climb from 4 of them to saddles, and drove the bonds from 42 other starts, and found 0 paths. A path, or another reaction altogether, may exist. Beside those counts, a second search from 22 new starts, with another learned potential, offered DFT no further path. Paths that begin after some other reaction were refused. That was so for 15 of the first search's tries, so another reaction may come first. Products with no other broken bond were also sought from every side of the bond. In a further try DFT led the etchant to the bond along 1 open line, which PET-MAD had helped to choose. On a line, one of the etchant's atoms was held near points 0.2 Å apart while the rest relaxed roughly, and was then let go. Saddles were sought freely from the humps of any line that ended as asked. Of 1 start, none gave the step's new bonds with no other change, and 1 took the etchant to another atom or bond.", "zero_point_terms": "They are harmonic, from the vibrations of 12 atoms at and around the reacting bonds, with all the others held."}, "known_errors": ["Where 17 saddles from the same search were set against experiments, mostly for small molecules on silicon and metals, r²SCAN+rVV10's energy from the gas was off by 0.38 eV on average (70% of their mean size), and too low in 16. Against seven measured activation energies of eliminations from silanes, halodisilanes and germanes in the gas, r²SCAN+rVV10 with zero-point terms was off by 0.18 eV on average (8%), and missed our mark on the changes between like reactions (0.28 eV off, or about 100% of their mean size). On those molecules ωB97M-V (7%) and CCSD(T) (5%) met our marks. The highest step of one atom's removal didn't predict the measured activation energies of eight whole etches of Si and SiO₂, and missed our mark. Three of those, all by halogens or their atoms, had a stage for which no path to a stable product was found, and the other five were off by 0.8 eV on average (about 80%).", "In a random 44 steps with a whole barrier, a harder search from another seed moved that by a mean 0.04 eV (3%), and lowered no highest saddle by over 0.05 eV, but in two it found only a barrier 0.3 or 0.5 eV (5 or 48%) higher. Of eight with a partial or stray path, it lowered one by 1.05 eV (75% of those barriers' mean). Of 11 with no barrier, it gave a saddle in one. ", "Energies are electronic ones, extrapolated to no smearing, with no zero-point, thermal or entropy terms and no spin–orbit coupling. They hold for this slab and coverage, and the slab's size wasn't varied for this case.", "A surface that earlier steps prepared may not be in its lowest form. "], "doubts": ["In this step both of the molecule's halves form new bonds. A step in which one atom is taken and the rest escapes as a radical wasn't searched, and may be easier.", "The crystal's own narrow channels run straight through the slab, to its held back."], "reacting_bonds": {"mechanism_searched": "The reacting Si atom gains F, and the N atom from which it parts gains F.", "where_the_product's_search_began": "directly", "bonds_to_form": ["Si85–F160", "N79–F161"], "bonds_to_break": ["F160–F161", "Si85–N79"]}, "outcome": "No path for this step was found, so the barrier is unknown. The search ended thus: “The search with the potential found no path.” The product is the lowest that a separate search with the potential found, relaxed by DFT.", "values": [{"quantity": "barrier", "definition": "No path was found.", "eV": null}, {"quantity": "reaction energy", "definition": "The energy of the surface after the step less that of the reactants apart. It's negative where the step releases energy.", "eV": {"r²SCAN+rVV10": -3.33, "HSE06-D3(BJ)": -2.94, "rev-vdW-DF2": -3.1, "RPBE": -2.36, "ωB97M-V": -3.27}, "agreement": "The slab's 4 methods with dispersion agree on the sign, and span 0.39 eV, or 12% of r²SCAN+rVV10's value. RPBE, without dispersion, has the same sign as r²SCAN+rVV10.", "zero_point_term_to_add_eV": {"r²SCAN+rVV10": 0.06}}], "states": {"about": "All of these are r²SCAN+rVV10's, unless a key names another method. An atom's number is its place in the cell, and a bonded neighbour is any atom within about 1.3 times the sum of the covalent radii, which at a saddle can be a mere contact. Energies count from the surface before the step, with any arriving gas far away. Stiff vibrations are the harmonic ones above 1300 cm⁻¹, of the atoms around the reacting bonds alone. A slab's gap and edges are those of the whole thin slab at its k-points, surface states and underside included, so they aren't the material's own. Where a molecule has no bound empty level, its LUMO is a state of its box. The dipole is the whole cell's, and is positive where its positive end is on top.", "in_order": [{"state": "the surface before the step", "is": "a minimum", "lengths_Å": {"Si85–N79": 1.83}, "stiff_vibrations_per_cm": [1309, 1626, 2920, 3137], "bonded_neighbours_Å": {"N79": "Si67 1.73, Si43 1.73, Si85 1.83", "Si85": "F157 1.67, F158 1.70, N94 1.73, N79 1.83, N99 1.89"}, "bader_charges_e": {"N79": -2.38, "Si85": 3.28}, "gap_eV": {"r²SCAN+rVV10": 3.89, "HSE06-D3(BJ)": 4.43}, "band_edges_from_the_vacuum_eV": {"r²SCAN+rVV10": {"highest_filled": -4.59, "lowest_empty": -0.7}, "HSE06-D3(BJ)": {"highest_filled": -5.19, "lowest_empty": -0.77}}, "dipole_e_Å": 0.47}, {"state": "the arriving gas", "is": "a molecule of F₂", "lengths_Å": {"F160–F161": 1.4}, "bonded_neighbours_Å": {"F160": "F161 1.40", "F161": "F160 1.40"}, "bader_charges_e": {"F160": 0.0, "F161": 0.0}, "homo_lumo_gap_eV": {"r²SCAN+rVV10": 4.73, "HSE06-D3(BJ)": 7.19}}, {"state": "the surface after the step", "is": "a minimum", "energy_eV": -3.33, "lengths_Å": {"Si85–F160": 1.66, "N79–F161": 1.5, "F160–F161": 2.59, "Si85–N79": 2.81}, "stiff_vibrations_per_cm": [1308, 1644, 2968, 3241], "bonded_neighbours_Å": {"N79": "F161 1.50, Si43 1.80, Si67 1.80", "Si85": "F158 1.63, F157 1.66, F160 1.66, N94 1.77, N99 1.94", "F160": "Si85 1.66", "F161": "N79 1.50"}, "bader_charges_e": {"N79": -1.25, "Si85": 3.31, "F160": -0.88, "F161": -0.42, "sum over the atoms from the gas": -1.3}, "gap_eV": {"r²SCAN+rVV10": 3.37, "HSE06-D3(BJ)": 4.69}, "band_edges_from_the_vacuum_eV": {"r²SCAN+rVV10": {"highest_filled": -5.04, "lowest_empty": -1.67}, "HSE06-D3(BJ)": {"highest_filled": -5.65, "lowest_empty": -0.96}}, "dipole_e_Å": 0.1}]}, "structures": {"about": "Positions in Å of the reacting groups and the atoms that hold them, with the vacuum along +z. The minima and saddles are r²SCAN+rVV10's. The slab is periodic in its plane, so two bonded atoms may be printed a cell apart.", "the surface before the step": "Si43 1.52 2.19 10.14; Si67 2.65 -0.17 11.59; N79 1.91 1.39 11.63; Si85 1.63 2.14 13.27; N94 2.23 3.76 13.18; N99 -0.21 2.43 12.93; F157 2.84 1.20 13.94; F158 1.00 2.05 14.85", "the surface after the step": "Si43 1.50 2.23 10.09; Si67 2.74 -0.30 11.55; N79 1.82 1.25 11.56; Si85 1.33 2.37 14.08; N94 2.07 3.79 13.32; N99 -0.36 2.66 13.15; F157 2.75 1.80 14.72; F158 0.71 2.90 15.49; F160 0.77 0.81 14.20; F161 0.51 0.52 11.64"}, "run_times": ["r²SCAN+rVV10 relaxation, with the learned potential PET-MAD choosing the steps, 9 runs (157 to 161 atoms): 32 to 99 s each on 16 vCPUs (AMD EPYC, Intel Xeon 6975P-C).", "r²SCAN+rVV10 single point, with a search for lower electronic states, 13 runs (157 to 161 atoms): 46 to 691 s each on 16 vCPUs (AMD EPYC, AMD EPYC 9R45, Intel Xeon).", "search for the lowest product with the learned potential PET-MAD and D3(BJ), 4 runs (159 to 161 atoms): 512 to 738 s each on 16 vCPUs (AMD EPYC).", "r²SCAN+rVV10 relaxation of a molecule in the DFT code, with the learned potential PET-MAD choosing the steps, 2 runs (2 atoms): 11 to 16 s each on 8 vCPUs (AMD EPYC).", "r²SCAN+rVV10 single point of a molecule in the DFT code, with a search for lower electronic states, 2 runs (2 atoms): 17 to 18 s each on 8 vCPUs (AMD EPYC).", "relaxations with the learned potential PET-MAD and D3(BJ) (159 atoms): 1,196 s on 8 vCPUs (AMD EPYC).", "search for the step's paths with the learned potential PET-MAD and D3(BJ), 2 runs (161 atoms): 2,380 to 12,251 s each on 16 vCPUs (AMD EPYC).", "starts for a second search with the learned potential PET-MAD and D3(BJ), 2 runs (161 atoms): 385 to 396 s each on 8 vCPUs (Intel Xeon).", "searches for saddles and their ends with a learned potential, and not DFT, 2 runs (161 atoms): 236 to 439 s each on one shared H100.", "rev-vdW-DF2 single point of a molecule in the DFT code, with a search for lower electronic states (2 atoms): 8 s on 8 vCPUs (AMD EPYC).", "RPBE single point of a molecule in the DFT code, with a search for lower electronic states (2 atoms): 5 s on 8 vCPUs (AMD EPYC).", "HSE06-D3(BJ) single point of a molecule in the DFT code, with a search for lower electronic states (2 atoms): 14 s on 8 vCPUs (AMD EPYC).", "ωB97M-V single point of a molecule in the DFT code, with a search for lower electronic states (2 atoms): 33 s on 8 vCPUs (AMD EPYC).", "rev-vdW-DF2 single point, with a search for lower electronic states, 4 runs (159 to 161 atoms): 32 to 168 s each on 16 vCPUs (AMD EPYC, Intel Xeon).", "RPBE single point, with a search for lower electronic states, 4 runs (159 to 161 atoms): 24 to 100 s each on 16 vCPUs (AMD EPYC, AMD EPYC 9R45, Intel Xeon).", "HSE06-D3(BJ) single point, with a search for lower electronic states, 2 runs (159 to 161 atoms): 517 to 955 s each on 16 vCPUs (Intel Xeon).", "ωB97M-V single point, with a search for lower electronic states, 2 runs (159 to 161 atoms): 485 to 503 s each on 16 vCPUs (AMD EPYC).", "r²SCAN+rVV10 force constants by finite differences in the DFT code, 4 runs (159 to 161 atoms): 392 to 2,798 s each on 16 vCPUs (AMD EPYC, AMD EPYC 9755, Intel Xeon).", "r²SCAN+rVV10 force constants by finite differences in the DFT code (2 atoms): 20 s on 8 vCPUs (AMD EPYC).", "r²SCAN+rVV10 search for saddles and their ends in the DFT code, with the learned potential PET-MAD choosing the steps, 2 runs (161 atoms): 998 to 1,107 s each on 16 vCPUs (Intel Xeon).", "HSE06-D3(BJ) single point, with a search for lower electronic states (159 atoms): 19 s on one H200.", "HSE06-D3(BJ) single point, with a search for lower electronic states (161 atoms): 16 s on one H100.", "search for open lines to the bond with the learned potential PET-MAD and D3(BJ) (161 atoms): 1,509 s on 16 vCPUs (AMD EPYC).", "r²SCAN+rVV10 search for a direct attack in the DFT code, with the learned potential PET-MAD choosing the steps (161 atoms): 1,462 s on 16 vCPUs (AMD EPYC).", "search for an intact product with the learned potential PET-MAD and D3(BJ) (161 atoms): 902 s on 16 vCPUs (Intel Xeon)."]}